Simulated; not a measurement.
{"formula": "SrAuSi3", "space_group": "I4mm", "property": "relaxed structure and ground state", "method": {"name": "r²SCAN0", "program": "dft", "in_general": "The crystal is relaxed with density functional theory in a plane-wave PAW code, using r²SCAN0, a hybrid of r²SCAN with a quarter of exact exchange, with spin. DFT starts from a learned potential's guess (PET-MAD or PET-OMat) where that lies near the starting structure, and from the starting structure too where the guess goes far. A few collinear magnetic orders are tried wherever a moment survives, and the relaxation keeps the starting symmetry unless such an order lowers it. All this is at 0 K, for perfectly ordered crystals, without zero-point energy, spin–orbit coupling, a Hubbard U or long-range dispersion forces. Here r²SCAN relaxes each crystal first and searches its magnetic orders. r²SCAN0 then relaxes it again on a coarser k-mesh, and its energy is corrected to the usual mesh by the change that r²SCAN shows between the two. In HSE06, where we tested it, that leaves an error of about 2 meV per atom in an insulator, and up to 20 in a metal. Where both functionals give a crystal no moments and a gap of over 0.15 eV, and r²SCAN shows that the coarser mesh displaces its structure, that is corrected in the same way."}, "notes": ["r²SCAN0 began from r²SCAN's result, and ran on a coarser k-mesh. Its energy is corrected to the usual mesh by the change that r²SCAN shows between the two, which in a metal leaves it uncertain by 5 to 20 meV per atom."], "values": {"volume_Å3_per_atom": 19.18, "density_g_per_cm3": 6.39, "formation_energy_eV_per_atom": -0.356, "band_gap_eV": 0.0, "magnetic_order": "none"}, "structure": {"cell": {"a": 4.387, "c": 9.967}, "sites": [["Sr", "2a", 0, 0, 0], ["Au", "2a", 0, 0, 0.3645], ["Si", "2a", 0, 0, 0.6168], ["Si", "4b", 0, 0.5, 0.2413]], "relaxed_in": "r²SCAN0", "starting_structure": "a calculated one from the Materials Project", "before_relaxation": {"space_group": "I4mm", "cell": {"a": 4.428, "c": 9.91}, "sites": [["Sr", "2a", 0, 0, 0], ["Au", "2a", 0, 0, 0.3658], ["Si", "2a", 0, 0, 0.6205], ["Si", "4b", 0, 0.5, 0.2432]]}}, "notes_on_the_results": {"notes": ["Relaxed SrAuSi₃: space group I4mm, 5 atoms in the primitive cell, 19.18 Å³ per atom, 6.39 g/cm³", "Neighbours: Sr has 12 Si (4 at 3.25, 4 at 3.31 and 4 at 3.39 Å) and 4 Au at 3.38 Å [1 more Si at 3.82 Å]. Au has 5 Si at 2.51 Å and 4 Sr at 3.38 Å. Si1 has 1 Au at 2.51 Å, 4 Si at 2.52 Å and 4 Sr at 3.31 Å [1 more Sr at 3.82 Å]. Si2 has 2 Au at 2.51 Å, 2 Si at 2.52 Å and 4 Sr (2 at 3.25 and 2 at 3.39 Å) [4 more Si at 3.10 Å].", "Formation energy: −0.356 eV per atom, from fcc Sr (space group Fm-3m, ferromagnetic in the lowest state that our search found in r²SCAN0, unlike the real metal), fcc Au (space group Fm-3m) and Si (space group Fd-3m).", "Magnetism: no moments.", "r²SCAN had relaxed the crystal to 19.41 Å³ per atom.", "Band gap (r²SCAN0): none, so it is a metal."]}, "run_times": {"this_calculation": ["r²SCAN single point, 6 runs (5 atoms): from 4 s (147 k-points) to 9 s (972 k-points) on 4 vCPUs (AMD EPYC), summing to 45 s.", "r²SCAN relaxation (5 atoms, 400 k-points, 4 steps): 11 s on 4 vCPUs (AMD EPYC).", "r²SCAN0 relaxation (5 atoms, 147 k-points, 4 steps): 21 min on 16 vCPUs (Intel Xeon).", "Together these used 5.6 vCPU-hours."]}}